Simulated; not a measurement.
{"formula": "Ca5Cr3O13", "space_group": "P1", "property": "Bader charges", "method": {"name": "r²SCAN+U (U = 1 eV on Cr), with Bader's analysis of the density", "program": "our DFT code", "known_error": "In our tests on over 100 crystals, our DFT code's and VASP's mean charges of an element differed by 0.01 e in the median, and by about 0.3 e at most, in perchlorates, where our DFT code's match a calculation with all the electrons."}, "notes": ["Sites are numbered by element in the order of the structure's list, and are given only where an element's atoms differ by 0.05 e or more.", "A Bader charge is not an oxidation state: in a salt it's usually smaller, and in an alloy it also counts how the atoms share the space.", "Our own script averages the atoms' charges, and gives any maximum of the density on a bond between two like atoms of a non-metal or metalloid to those atoms.", "The remaining notes are on the crystal's structure and ground state.", "r²SCAN+U can choose the wrong magnetic order, or give one to a crystal that really has none.", "With a U, an order of the d orbitals can distort a crystal far more than it really does."], "caution": "The crystal's structure or ground state is in some doubt; see the notes after the results.", "values": {"mean_charges_e": {"Ca": 1.62, "Cr": 2.11, "O": -1.11}, "charges_of_unlike_sites_e": {"Cr1": 2.18, "Cr2": 2.07, "Cr3": 2.07, "Cr4": 2.18, "Cr5": 2.08, "Cr6": 2.07, "O1": -1.13, "O2": -0.99, "O3": -1.16, "O4": -1.12, "O5": -0.98, "O6": -1.1, "O7": -1.11, "O8": -0.97, "O9": -1.11, "O10": -1.15, "O11": -1.44, "O12": -1.0, "O13": -1.16, "O14": -1.16, "O15": -1.04, "O16": -1.11, "O17": -0.97, "O18": -1.12, "O19": -1.11, "O20": -1.12, "O21": -1.12, "O22": -0.97, "O23": -1.15, "O24": -1.03, "O25": -1.43, "O26": -1.15}, "mean_basin_volumes_Å3": {"Ca": 12.2, "Cr": 7.3, "O": 15.4}}, "structure": {"cell": {"a": 6.941, "b": 9.585, "c": 9.742, "alpha": 118.99, "beta": 90.02, "gamma": 90.1}, "sites": [["Ca", "1a", 0, 0, 0], ["Ca", "1a", 0, 0.784, 0.5622], ["Ca", "1a", 0.0012, 0.2202, 0.7601], ["Ca", "1a", 0.2488, 0.6767, 0.097], ["Ca", "1a", 0.2506, 0.329, 0.4478], ["Ca", "1a", 0.4973, 0.0067, 0.5424], ["Ca", "1a", 0.5001, 0.2229, 0.9802], ["Ca", "1a", 0.5026, 0.7869, 0.7836], ["Ca", "1a", 0.7488, 0.3331, 0.4545], ["Ca", "1a", 0.7517, 0.6741, 0.0956], ["Cr", "1a", 0.0003, 0.3774, 0.1797], ["Cr", "1a", 0.0036, 0.5959, 0.7393], ["Cr", "1a", 0.5, 0.4134, 0.8081], ["Cr", "1a", 0.4998, 0.6278, 0.3659], ["Cr", "1a", 0.5009, 0.9757, 0.1521], ["Cr", "1a", 0.9949, 0.03, 0.392], ["O", "1a", 0.0009, 0.8311, 0.2741], ["O", "1a", 0.0018, 0.5037, 0.1116], ["O", "1a", 0.0054, 0.393, 0.6383], ["O", "1a", 0.1901, 0.0873, 0.5118], ["O", "1a", 0.1921, 0.264, 0.1197], ["O", "1a", 0.1986, 0.6524, 0.6746], ["O", "1a", 0.3031, 0.3556, 0.8706], ["O", "1a", 0.3089, 0.7414, 0.4273], ["O", "1a", 0.3087, 0.9151, 0.0309], ["O", "1a", 0.4962, 0.3242, 0.6099], ["O", "1a", 0.4995, 0.0034, 0.7638], ["O", "1a", 0.4993, 0.5003, 0.4328], ["O", "1a", 0.4995, 0.6159, 0.9092], ["O", "1a", 0.5014, 0.8647, 0.2465], ["O", "1a", 0.5019, 0.5335, 0.1713], ["O", "1a", 0.5028, 0.1712, 0.2819], ["O", "1a", 0.6888, 0.7439, 0.4314], ["O", "1a", 0.692, 0.9157, 0.0297], ["O", "1a", 0.6987, 0.3593, 0.8715], ["O", "1a", 0.8037, 0.0963, 0.514], ["O", "1a", 0.804, 0.6503, 0.6764], ["O", "1a", 0.8108, 0.262, 0.1138], ["O", "1a", 0.9967, 0.1413, 0.2987], ["O", "1a", 0.997, 0.473, 0.3741], ["O", "1a", 0.999, 0.0035, 0.7796], ["O", "1a", 0.9988, 0.6843, 0.9377]], "relaxed_in": "r²SCAN+U (U = 1 eV on Cr)", "starting_structure": "a calculated one from the Materials Project"}, "ground_state": {"method": "r²SCAN+U", "program": "our DFT code", "energy_above_hull_meV_per_atom": 37, "magnetic_order": "ferromagnetic", "kind_of_order_is_decided_in_this_method": false}, "notes_on_the_results": {"notes": ["The remaining notes are on the crystal's structure and ground state.", "The crystal's structure is within 0.1 Å of space group Pm.", "The crystal's relaxation began in space group P2_1/m with 42 atoms in the primitive cell, and didn't keep that symmetry.", "The magnetic order is undecided, since the lowest states are too close to rank with confidence.", "In our tests on oxides of tetravalent or pentavalent Cr, so narrow a gap in r²SCAN with a U was typically a quarter of HSE06's. So it may be several times too narrow, though the only one that we could set against measurement was too wide."]}, "run_times": {"this_property": ["Our DFT code, r²SCAN+U single point with Bader charges (42 atoms, 72 k-points, spin-polarised): 5.0 min on 16 vCPUs (AMD EPYC)."]}}